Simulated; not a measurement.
{"material": "amorphous SiO₂/largely crystalline HfO₂ with an oxide layer of 75% Po and 25% Lu", "family": "dipole layers between amorphous silica and largely crystalline hafnia", "design": {"dopant": "Lu", "codopant": "Po", "share": 75}, "added_cations_1e14_per_cm2": {"Lu": 1.81, "Po": 5.44}, "method": "Learned potentials made this structure. NEP89 quenched the two films, and PET-MAD relaxed them, and then, with every mass set to 25 u, melted the middle of the stack at 5000 K, held it at 3200 K for 4.5 ps, cooled it to 1400 K in 9 ps and then to 100 K, and relaxed it. r²SCAN at 500 eV (PAW, Γ point, dipole correction) then relaxed it for up to 12 steps, towards 0.12 eV/Å. Atoms tagged 0 stayed where the potentials put them, and those tagged 2 moved as one body. The undoped stacks' and crystalline oxides' values were calculated beforehand in the DFT code, with the same PAW files. A threshold shift is the vacuum step of a blank, which is the same stack with a layer of HfO₂, less this stack's.", "check_against_measurements": "This method missed its check: for six elements, differences between mean shifts were 0.32 V off, where 0.25 was allowed and predicting no change gives 0.44. That supports a large change's direction, and not its size. The other quantities are unchecked. No measured shift was compared for Lu. No measured shift was compared for Po.", "limits": "There is no silicon channel, gate metal or fixed charge, and the layer was put at the interface by hand. The potentials have no explicit long-range electrostatics. PET-MAD's energies favour large dipoles more than r²SCAN's do, so it probably exaggerates differences between layers. The slab's free faces can set its gap. The melt's height is fixed by an assumed volume for each oxide, which the added thickness mostly repeats.", "note": "This is one small glass. Its step scatters from glass to glass by 0.6 to 1.2 V, depending on the layer, so only the mean of many is a prediction. A state's shares are as the DFT code divides it among the atoms, and another division would give other shares.", "zero_of_the_shifts": "The blank only adds HfO₂ to HfO₂, which should shift nothing, yet its vacuum step lies 0.26 ± 0.05 V from that of the stack with no layer, for an unknown cause. So the zero of these shifts is unsure by about that much, and those from the blank were mostly more negative than the measured ones.", "threshold_shift_of_all_cells_V": {"mean": -0.796, "standard_error": 0.071, "cells": 125, "mean_from_the_stack_with_no_layer": -0.527}, "r2SCAN": {"vacuum_step_hafnia_less_silica_eV": -1.764, "slab_gap_eV": 3.032, "highest_filled_state_shares": {"Si": 0.03, "O": 0.86, "Hf": 0.01, "Po": 0.01, "Lu": 0.09}, "lowest_empty_state_shares": {"Si": 0.01, "O": 0.48, "Hf": 0.03, "Po": 0.47, "Lu": 0.0}, "threshold_shift_V": 0.07, "largest_force_left_eV_per_angstrom": 0.079, "dopants": {"Lu": {"effective_coordination_number": 5.23, "oxygen_bond_angstrom": 2.175, "share_of_its_oxygens_on_Si": 0.55, "share_of_its_oxygens_on_Hf": 0.27}, "Po": {"effective_coordination_number": 4.21, "oxygen_bond_angstrom": 2.127, "share_of_its_oxygens_on_Si": 0.57, "share_of_its_oxygens_on_Hf": 0.39}}, "Si_O_Si_bridges": 38, "oxygens_on_one_Si": 20, "O_O_bonds": 0}, "structure_from_the_learned_potentials": {"cell_angstrom": [10.5, 10.5, 30.0], "elements": "Si O O O O O Si O O O O O Si Si O Si O O O Si O O O Si O Si Si Si O O Si Si O Si Si Si O O O Si Si O Si O O Si O O O O O Si O Si O O O O Si O Si O Si O O O O O O O O O O O O O O O Hf Hf O O O O O Hf Hf Hf Hf O O O O O O O Hf O Hf Hf O Hf O Hf Hf O O O O O Hf O O O O O O Hf O O O Hf O O Hf Hf O Hf O O Hf O Hf Hf O Hf O O O O O O Hf Hf Po O Po O O O O O O Po O O Lu O Lu Po Po O O O O O Po", "tags": "11011111001111111000010010000111011000100000100000101010101000101110011111122212122121211121221121222221222111211212211212111112221221221112221111111111111111111111111", "positions_angstrom": [[0.458, 1.742, 11.998], [7.708, 9.234, 17.009], [5.498, 1.942, 8.057], [3.552, 7.497, 10.409], [4.165, 4.157, 12.319], [7.502, 0.801, 14.79], [9.16, 4.108, 12.854], [1.881, 2.611, 12.105], [8.62, 5.064, 6.958], [3.021, 6.167, 8.264], [1.982, 4.979, 13.377], [5.977, 5.889, 11.339], [4.316, 8.311, 13.461], [5.059, 5.475, 12.611], [7.977, 4.372, 11.762], [7.31, 5.426, 14.829], [1.16, 7.43, 12.465], [2.45, 4.68, 6.054], [6.457, 4.384, 8.286], [3.416, 8.642, 6.518], [3.221, 0.674, 7.697], [8.103, 5.878, 9.568], [1.993, 8.897, 7.314], [6.089, 3.212, 7.235], [9.926, 5.581, 16.862], [8.752, 9.887, 7.58], [2.376, 6.126, 6.749], [6.188, 8.374, 8.069], [5.011, 3.895, 6.232], [3.993, 1.282, 10.099], [6.468, 1.378, 15.938], [2.766, 3.621, 12.988], [9.232, 0.253, 6.28], [7.601, 5.814, 11.105], [0.785, 6.544, 16.782], [0.744, 7.982, 7.841], [3.233, 3.182, 8.05], [9.786, 8.64, 7.752], [1.083, 7.583, 9.364], [7.53, 5.58, 8.073], [8.826, 3.444, 6.859], [0.48, 1.343, 7.897], [0.002, 1.269, 6.338], [3.533, 9.895, 5.488], [9.83, 2.645, 12.825], [3.462, 3.5, 6.451], [7.404, 2.807, 6.387], [4.726, 8.61, 7.452], [8.807, 0.345, 8.899], [3.287, 2.171, 5.544], [4.143, 6.764, 13.032], [3.953, 1.818, 8.599], [3.016, 9.058, 14.062], [2.821, 0.724, 6.091], [5.514, 8.37, 14.571], [9.991, 2.781, 5.931], [3.113, 2.881, 14.429], [9.069, 2.975, 8.401], [2.377, 6.639, 9.722], [6.768, 6.92, 7.651], [9.789, 1.638, 8.958], [0.836, 6.633, 6.911], [1.176, 5.872, 12.258], [7.237, 9.408, 7.405], [10.203, 5.238, 12.387], [10.426, 1.81, 10.431], [5.373, 0.27, 16.317], [3.229, 7.18, 5.837], [1.272, 0.677, 5.577], [8.486, 4.402, 14.337], [6.008, 8.764, 9.653], [8.241, 7.146, 11.828], [3.785, 5.448, 20.818], [0.852, 7.5, 15.559], [9.017, 2.021, 20.833], [10.139, 5.465, 24.463], [2.082, 5.471, 24.502], [7.65, 3.723, 22.694], [2.547, 1.918, 19.188], [0.934, 0.216, 24.083], [1.051, 8.842, 20.369], [10.176, 3.715, 22.505], [2.083, 8.965, 24.502], [7.859, 6.952, 14.624], [4.883, 5.477, 24.444], [10.49, 0.172, 20.356], [3.514, 8.97, 22.968], [10.359, 3.706, 20.429], [2.522, 5.488, 19.08], [9.11, 5.393, 20.846], [4.885, 1.976, 24.446], [3.836, 0.265, 18.99], [10.176, 7.217, 22.506], [4.924, 7.222, 22.485], [3.661, 7.194, 18.886], [9.132, 0.244, 18.866], [8.767, 5.473, 22.99], [6.296, 7.419, 18.426], [8.766, 1.973, 22.99], [0.934, 7.218, 24.084], [7.652, 7.225, 22.694], [6.175, 0.225, 24.077], [4.883, 8.974, 24.442], [2.592, 9.063, 18.993], [0.935, 3.717, 24.085], [2.396, 0.217, 22.684], [4.924, 3.72, 22.489], [6.288, 2.026, 20.67], [9.273, 3.447, 18.646], [6.276, 5.577, 20.26], [6.176, 3.724, 24.077], [0.667, 0.28, 12.578], [3.75, 8.972, 20.783], [7.323, 5.475, 24.507], [2.842, 2.163, 17.002], [2.398, 3.72, 22.687], [10.139, 8.973, 24.462], [7.819, 9.074, 19.091], [6.551, 3.6, 18.74], [2.085, 1.966, 24.502], [1.079, 5.524, 20.449], [6.176, 7.225, 24.074], [1.283, 3.608, 18.815], [1.061, 1.94, 20.642], [5.102, 7.26, 20.343], [0.112, 3.73, 17.138], [3.779, 2.071, 20.814], [3.515, 1.97, 22.97], [7.326, 1.976, 24.512], [7.648, 0.226, 22.696], [5.196, 3.758, 20.339], [7.323, 8.976, 24.508], [3.514, 5.472, 22.97], [5.218, 0.224, 20.427], [2.395, 7.22, 22.683], [8.766, 8.976, 22.988], [9.062, 9.02, 20.855], [1.133, 7.152, 18.324], [6.304, 8.891, 20.557], [4.923, 0.223, 22.489], [10.143, 1.967, 24.458], [10.174, 0.213, 22.503], [10.288, 7.172, 20.348], [7.727, 1.939, 19.171], [9.148, 0.326, 16.068], [10.117, 2.24, 16.053], [4.17, 9.479, 10.307], [3.832, 3.849, 18.768], [4.892, 9.247, 12.209], [6.783, 5.351, 16.372], [6.578, 0.251, 18.957], [9.208, 9.27, 14.196], [1.888, 5.206, 16.901], [3.932, 3.686, 16.151], [8.929, 7.352, 18.917], [5.665, 2.743, 15.609], [0.796, 8.92, 13.818], [5.978, 5.167, 13.923], [5.676, 8.71, 16.668], [7.6, 8.464, 13.314], [7.497, 5.584, 18.406], [1.024, 10.314, 15.595], [1.85, 5.524, 10.772], [7.639, 1.674, 17.056], [1.374, 0.265, 18.756], [3.364, 9.122, 16.979], [2.968, 0.152, 15.643]]}, "structure_after_r2SCAN": {"cell_angstrom": [10.5, 10.5, 30.0], "elements": "Si O O O O O Si O O O O O Si Si O Si O O O Si O O O Si O Si Si Si O O Si Si O Si Si Si O O O Si Si O Si O O Si O O O O O Si O Si O O O O Si O Si O Si O O O O O O O O O O O O O O O Hf Hf O O O O O Hf Hf Hf Hf O O O O O O O Hf O Hf Hf O Hf O Hf Hf O O O O O Hf O O O O O O Hf O O O Hf O O Hf Hf O Hf O O Hf O Hf Hf O Hf O O O O O O Hf Hf Po O Po O O O O O O Po O O Lu O Lu Po Po O O O O O Po", "tags": "11011111001111111000010010000111011000100000100000101010101000101110011111122212122121211121221121222221222111211212211212111112221221221112221111111111111111111111111", "positions_angstrom": [[0.522, 1.813, 11.946], [7.898, 9.373, 16.721], [5.498, 1.942, 8.057], [3.531, 7.552, 10.37], [4.215, 4.262, 12.195], [7.648, 0.911, 14.498], [9.181, 4.098, 12.799], [1.899, 2.743, 12.008], [8.62, 5.064, 6.958], [3.021, 6.167, 8.264], [2.053, 5.075, 13.319], [6.051, 5.964, 11.252], [4.435, 8.409, 13.333], [5.114, 5.569, 12.509], [8.0, 4.375, 11.711], [7.368, 5.491, 14.74], [1.14, 7.455, 12.308], [2.45, 4.68, 6.054], [6.457, 4.384, 8.286], [3.416, 8.642, 6.518], [3.221, 0.674, 7.697], [8.178, 5.877, 9.525], [1.993, 8.897, 7.314], [6.089, 3.212, 7.235], [10.114, 5.691, 16.645], [8.752, 9.887, 7.58], [2.376, 6.126, 6.749], [6.188, 8.374, 8.069], [5.011, 3.895, 6.232], [4.002, 1.263, 10.092], [6.63, 1.496, 15.64], [2.826, 3.724, 12.875], [9.232, 0.253, 6.28], [7.673, 5.831, 11.053], [0.985, 6.632, 16.568], [0.744, 7.982, 7.841], [3.233, 3.182, 8.05], [9.786, 8.64, 7.752], [1.072, 7.583, 9.361], [7.53, 5.58, 8.073], [8.826, 3.444, 6.859], [0.48, 1.343, 7.897], [0.002, 1.269, 6.338], [3.533, 9.895, 5.488], [9.85, 2.634, 12.79], [3.462, 3.5, 6.451], [7.404, 2.807, 6.387], [4.726, 8.61, 7.452], [8.807, 0.345, 8.899], [3.287, 2.171, 5.544], [4.208, 6.867, 12.918], [3.953, 1.818, 8.599], [3.139, 9.177, 13.893], [2.821, 0.724, 6.091], [5.637, 8.437, 14.431], [9.991, 2.781, 5.931], [3.217, 2.979, 14.29], [9.069, 2.975, 8.401], [2.377, 6.656, 9.704], [6.768, 6.92, 7.651], [9.789, 1.638, 8.958], [0.836, 6.633, 6.911], [1.189, 5.891, 12.182], [7.237, 9.408, 7.405], [10.248, 5.203, 12.346], [10.439, 1.833, 10.41], [5.515, 0.398, 16.009], [3.229, 7.18, 5.837], [1.272, 0.677, 5.577], [8.509, 4.422, 14.269], [6.031, 8.773, 9.639], [8.343, 7.137, 11.775], [4.003, 5.573, 20.531], [1.055, 7.592, 15.355], [9.235, 2.133, 20.537], [10.362, 5.6, 24.18], [2.305, 5.606, 24.219], [7.873, 3.857, 22.411], [2.754, 2.03, 18.936], [1.157, 0.35, 23.8], [1.262, 8.973, 20.112], [10.399, 3.849, 22.223], [2.306, 9.099, 24.219], [7.949, 7.005, 14.529], [5.106, 5.612, 24.161], [10.685, 0.309, 20.072], [3.737, 9.104, 22.685], [10.574, 3.827, 20.154], [2.744, 5.608, 18.831], [9.306, 5.52, 20.52], [5.108, 2.111, 24.163], [4.043, 0.379, 18.73], [10.399, 7.351, 22.223], [5.148, 7.356, 22.202], [3.89, 7.32, 18.601], [9.346, 0.367, 18.547], [8.99, 5.607, 22.707], [6.544, 7.577, 18.22], [8.989, 2.107, 22.707], [1.157, 7.352, 23.802], [7.875, 7.359, 22.412], [6.398, 0.36, 23.795], [5.106, 9.109, 24.159], [2.794, 9.18, 18.751], [1.158, 3.851, 23.802], [2.619, 0.352, 22.401], [5.146, 3.855, 22.206], [6.509, 2.128, 20.397], [9.467, 3.586, 18.376], [6.5, 5.709, 20.014], [6.399, 3.858, 23.794], [0.83, 0.367, 12.512], [3.97, 9.086, 20.507], [7.546, 5.609, 24.224], [3.039, 2.259, 16.779], [2.621, 3.855, 22.404], [10.362, 9.108, 24.179], [8.029, 9.185, 18.831], [6.798, 3.74, 18.517], [2.308, 2.101, 24.219], [1.296, 5.647, 20.199], [6.399, 7.359, 23.791], [1.5, 3.736, 18.566], [1.275, 2.064, 20.381], [5.333, 7.395, 20.07], [0.321, 3.837, 16.885], [4.002, 2.216, 20.53], [3.738, 2.104, 22.687], [7.549, 2.111, 24.229], [7.871, 0.361, 22.413], [5.423, 3.877, 20.067], [7.546, 9.11, 24.225], [3.737, 5.606, 22.687], [5.437, 0.343, 20.157], [2.618, 7.354, 22.4], [8.989, 9.11, 22.706], [9.274, 9.163, 20.566], [1.345, 7.252, 18.1], [6.533, 9.03, 20.326], [5.146, 0.357, 22.206], [10.366, 2.101, 24.176], [10.397, 0.348, 22.22], [10.521, 7.305, 20.07], [7.922, 2.052, 18.878], [9.279, 0.423, 15.803], [10.329, 2.334, 15.849], [4.2, 9.498, 10.23], [4.066, 3.976, 18.471], [5.007, 9.326, 12.085], [6.9, 5.409, 16.288], [6.771, 0.348, 18.664], [9.321, 9.303, 14.01], [2.096, 5.318, 16.66], [4.125, 3.784, 15.951], [9.17, 7.486, 18.627], [5.811, 2.86, 15.334], [0.917, 8.981, 13.658], [6.01, 5.277, 13.845], [5.821, 8.867, 16.502], [7.711, 8.478, 13.194], [7.778, 5.696, 18.239], [1.131, 10.38, 15.477], [1.877, 5.503, 10.721], [7.784, 1.806, 16.776], [1.581, 0.386, 18.498], [3.515, 9.257, 16.735], [3.061, 0.273, 15.437]]}, "run_times": ["melt and quench of 2 cells with the learned potential PET-MAD, 64 runs (167 atoms): 2,198 to 5,566 s each on 4 vCPUs (AMD EPYC, Intel Xeon).", "r²SCAN relaxation, 126 runs (167 atoms): 464 to 2,508 s each on 16 vCPUs (AMD EPYC, Intel Xeon).", "HSE06 single point, 4 runs (167 atoms): 649 to 1,400 s each on 16 vCPUs (AMD EPYC, Intel Xeon)."]}